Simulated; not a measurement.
{"formula": "Zn8As5P", "space_group": "F-43m", "property": "orbital make-up of the electronic states", "method": {"name": "r²SCAN, with Löwdin's projections of the states", "program": "our DFT code", "known_error": "In our tests on 61 crystals, our DFT code and VASP agreed within 0.05 eV on a centre and 1 point on a share nine times in ten, but another choice of orbitals often changes a share by 10 to 60% of itself, and typically moves a centre by 0.1 eV, or by 0.3 for an early metal's d and 0.7 for a metal's p."}, "notes": ["Our DFT code projects the states on free atoms' orbitals, made orthogonal by Löwdin's method, and our own script averages over energy, so counts and shares are approximate.", "A shell's centre is the mean energy of the middle 80% of its filled states, over all its element's atoms, and its marks are the means around their 10% and 90% points. Its count includes its share of the bonds, so a formally empty shell has one too.", "In our tests against measurement (in arXiv:1505.05245 and arXiv:2007.11150), r²SCAN put the d states of Zn and Cd 1.6 to 3.2 eV too high.", "Energies are from the Fermi level, and states are counted down to −17 eV. A shell may have gaps between its marks, so its centre is a mean and needn't be a level. Weight in a distant band can pull a mark far out, and the centre too.", "Densities of states are of both spins, and are converged to about 5%, except beside narrow peaks and in dips. Those at the Fermi level are averaged over about 0.1 eV, so beside a steep edge they take in its tail.", "The rest of the states lies in shells that aren't named, such as most elements' outer s, or in no orbital, as between the atoms. Most metals' empty p shells aren't projected on, so their neighbours' counts and shares take in part of that weight."], "values": {"filled_shells": {"Zn 3d": {"electrons_per_atom": 10.0, "centre_eV": -7.21, "lower_mark_eV": -7.5, "upper_mark_eV": -6.8}, "As 4s": {"electrons_per_atom": 1.8, "centre_eV": -10.91, "lower_mark_eV": -12.2, "upper_mark_eV": -5.3}, "As 4p": {"electrons_per_atom": 4.5, "centre_eV": -2.79, "lower_mark_eV": -6.3, "upper_mark_eV": -0.7}, "P 3p": {"electrons_per_atom": 4.6, "centre_eV": -2.83, "lower_mark_eV": -5.9, "upper_mark_eV": -1.3}}, "states_at_the_fermi_level_per_eV_per_atom": 0.35, "mean_states_per_eV_per_atom_in_ranges_from_the_fermi_level": {"−1.5 to 0 eV": 0.39, "−0.3 to 0 eV": 0.3, "0 to 0.3 eV": 0.29, "0 to 1.5 eV": 0.14}, "shares_at_the_fermi_level_percent": {"As 4p": 83, "Zn 3d": 4, "P 3p": 3, "As 4s": 1, "the rest": 9}, "states_at_the_fermi_level_per_eV_per_atom_of_its_element": {"Zn 3d": 0.024, "As 4s": 0.005, "As 4p": 0.82, "P 3p": 0.16}}, "structure": {"cell": {"a": 10.421}, "sites": [["Zn", "16e", 0.3785, 0.3785, 0.3785], ["Zn", "16e", 0.867, 0.867, 0.867], ["As", "4a", 0, 0, 0], ["As", "16e", 0.6235, 0.6235, 0.6235], ["P", "4c", 0.25, 0.25, 0.25]], "relaxed_in": "r²SCAN", "starting_structure": "a calculated one from the Alexandria database"}, "ground_state": {"method": "r²SCAN", "program": "our DFT code", "energy_above_hull_meV_per_atom": 91, "magnetic_order": "none"}, "notes_on_the_results": {"notes": ["Within 1.5 eV of the Fermi level the density of states, per eV and atom and averaged over about 0.1 eV, is highest (0.87) at −1.20 eV. It stays above half of that from −1.43 to −0.98 eV. Within 1.5 eV of the Fermi level it is lowest (0.055) at +0.95 eV."]}, "run_times": {"this_property": ["Our DFT code, r²SCAN single point with density of states (14 atoms, 6×6×6 k-mesh, 11×11×11 k-mesh for the density of states): 33 s on 16 vCPUs (Intel Xeon)."]}}